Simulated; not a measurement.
{"formula": "Sc3Nb3Ru10B4", "space_group": "Amm2", "property": "Bader charges", "method": {"name": "r²SCAN, with Bader's analysis of the density", "program": "our DFT code", "known_error": "In our tests on over 100 crystals, our DFT code's and VASP's mean charges of an element differed by 0.01 e in the median, and by about 0.3 e at most, in perchlorates, where our DFT code's match a calculation with all the electrons."}, "notes": ["Sites are numbered by element in the order of the structure's list, and are given only where an element's atoms differ by 0.05 e or more.", "A Bader charge is not an oxidation state: in a salt it's usually smaller, and in an alloy it also counts how the atoms share the space.", "Our own script averages the atoms' charges, and gives any maximum of the density on a bond between two like atoms of a non-metal or metalloid to those atoms.", "Electrons between the atoms, as in an electride, count as an atom's unless the density has a maximum there."], "structure": {"cell": {"a": 3.057, "b": 13.283, "c": 13.306}, "sites": [["Sc", "2a", 0, 0, 0], ["Sc", "4d", 0, 0.1743, 0.3244], ["Nb", "2a", 0, 0, 0.6507], ["Nb", "4d", 0, 0.2476, 0.0734], ["Ru", "2b", 0.5, 0, 0.3272], ["Ru", "2b", 0.5, 0, 0.8197], ["Ru", "4e", 0.5, 0.1028, 0.5082], ["Ru", "4e", 0.5, 0.1056, 0.1485], ["Ru", "4e", 0.5, 0.1734, 0.7157], ["Ru", "4e", 0.5, 0.1767, 0.9288], ["B", "2a", 0, 0, 0.2047], ["B", "2a", 0, 0, 0.4458], ["B", "4d", 0, 0.1226, 0.8237]], "relaxed_in": "r²SCAN", "starting_structure": "a calculated one from the Materials Project"}, "values": {"mean_charges_e": {"Sc": 1.61, "Nb": 1.24, "Ru": -0.73, "B": -0.31}, "charges_of_unlike_sites_e": {"Nb1": 1.42, "Nb2": 1.16, "Ru1": -0.52, "Ru2": -0.48, "Ru3": -0.74, "Ru4": -0.83, "Ru5": -0.74, "Ru6": -0.84}, "mean_basin_volumes_Å3": {"Sc": 9.9, "Nb": 12.7, "Ru": 17.1, "B": 7.9}}, "ground_state": {"method": "r²SCAN", "program": "our DFT code", "energy_above_hull_meV_per_atom": 4, "magnetic_order": "none"}, "run_times": {"this_property": ["Our DFT code, r²SCAN single point with Bader charges (20 atoms, 324 k-points): 51 s on 16 vCPUs (AMD EPYC)."]}}